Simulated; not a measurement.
{"formula": "Eu3GaO6", "space_group": "Cmc2_1", "property": "lattice thermal conductivity", "of": {"temperature_K": 300}, "method": {"name": "the phonons' Boltzmann equation with three-phonon, four-phonon and isotope scattering but none by spins, and wave-like tunnelling between branches, on forces from r²SCAN", "program": "The DFT code, phono3py 4.13 and FourPhonon 1.3, with our own scripts for the force constants", "known_error": "In our test of r²SCAN near 300 K on 44 crystals that are bonded in three dimensions, it lay typically 13% above single crystals' measured values and 50% above polycrystals', and one in ten was off by a factor of 2. None of those was a metal or a magnet, or held hydrogen."}, "notes": ["The conductivity is a mean over directions, for the perfect lattice as it is at 0 K, whether or not that survives to this temperature.", "The force constants were fitted to the forces in 70 randomly displaced supercells, with Born charges found by perturbation theory with PBEsol+U, on the crystal as relaxed in that, with a U of 8.8 eV on Eu.", "The forces are those of the ferromagnetic state that was calculated, at 0 K. Heat that the spins carry is left out, and so is their scattering of phonons. That scattering would lower the lattice's part, above all where the spins are disordered. In our test at 300 K, MnF₂, MnO and MnTe, and NiO and Fe₂O₃ with a U, came out at 0.7 to 1.4 times their measured conductivities, but Cr₂O₃ at 3.4 times.", "The strongest bonds set the cubic forces' share, which says little of a loosely held atom.", "The carriers' medians are weighted by the heat that each mode carries, and that of the free path needn't be the product of the other two. These medians follow whichever modes still carry the heat, so more scattering can raise them.", "Branches are counted from the lowest at each wavevector.", "The phonons' mesh has 270 wavevectors, and a listed mode's share of the heat is that of all its equivalent wavevectors together. The modes nearest Γ also stand for the longer waves that the mesh misses, so their shares, and those of the lowest frequencies, depend on the mesh.", "Tunnelling between branches is in the conductivity, and is left out of the shares of the heat and of the medians.", "An element's sites are numbered in the order in which the structure lists them.", "The heat capacity and the diffusivity too are the vibrations' alone.", "Wavevectors q are in the reciprocal axes of the conventional cell. After ≡ comes the shortest equivalent one.", "The remaining notes are on the crystal's structure and ground state.", "r²SCAN puts Eu's filled 4f levels too high, which narrows the gap of a compound of divalent Eu or closes it, and its volume can be 5% too small. It also binds trivalent Eu too weakly, by about 0.6 eV for each Eu atom beyond its usual error, in our test against measurement.", "Beside the open 4f shell of trivalent Ce, Eu or Yb, the gap in r²SCAN usually opens at the 4f levels, and was 4 to 8 times too narrow in our tests on five oxides.", "r²SCAN can choose the wrong magnetic order, or give one to a crystal that really has none."], "caution": "The crystal's structure or ground state is in some doubt; see the notes after the results.", "values": {"conductivity_W_per_m_K": 5.4, "conductivity_by_axis_W_per_m_K": {"a": 5.0, "b": 4.3, "c": 6.9}, "isotopically_pure_conductivity_W_per_m_K": 5.4, "conductivity_in_100_nm_grains_W_per_m_K": 3.2, "conductivity_by_axis_within_one_100_nm_grain_W_per_m_K": {"a": 3.0, "b": 2.7, "c": 4.0}, "frequency_below_which_heat_is_carried_in_100_nm_grains_cm-1": {"50%": 62, "90%": 162}, "percent_of_heat_by_the_lowest_three_branches_in_100_nm_grains": 65, "lattice_thermal_diffusivity_mm2_per_s": 2.2, "isochoric_heat_capacity_MJ_per_m3_K": 2.41, "heat_carriers": {"median_free_path_nm": 73, "median_speed_km_per_s": 2.7, "median_lifetime_ps": 20, "percent_of_heat_capacity_that_carries_half_the_heat": 0.51}, "frequency_below_which_heat_is_carried_cm-1": {"50%": 50, "90%": 124}, "percent_of_heat_by_frequency_cm-1": {"0 to 40": 28, "40 to 60": 35, "60 to 80": 15, "80 to 100": 7, "100 to 120": 4, "120 to 140": 3, "140 to 160": 2, "160 to 180": 1, "over 180": 5}, "percent_of_heat_by_branch": {"1": 20, "2": 31, "3": 27, "4": 5, "5": 2, "6": 1, "7 to 60": 14}, "modes_that_carry_the_most_heat": [{"branch": 3, "at": "q = (0, 0, 1/9)", "equivalent_wavevectors": 2, "frequency_cm-1": 40, "speed_km_per_s": 5.9, "lifetime_ps": 75, "percent_of_heat": 8.0}, {"branch": 3, "at": "q = (1/5, 0, 0)", "equivalent_wavevectors": 2, "frequency_cm-1": 40, "speed_km_per_s": 5.3, "lifetime_ps": 43, "percent_of_heat": 4.3}, {"branch": 2, "at": "q = (1/5, 0, 1/9)", "equivalent_wavevectors": 4, "frequency_cm-1": 32, "speed_km_per_s": 3.1, "lifetime_ps": 65, "percent_of_heat": 3.8}, {"branch": 3, "at": "q = (1/5, 0, 1/9)", "equivalent_wavevectors": 4, "frequency_cm-1": 52, "speed_km_per_s": 5.0, "lifetime_ps": 21, "percent_of_heat": 3.2}, {"branch": 2, "at": "q = (1/5, 1/3, 0)", "equivalent_wavevectors": 4, "frequency_cm-1": 37, "speed_km_per_s": 3.0, "lifetime_ps": 44, "percent_of_heat": 2.9}, {"branch": 3, "at": "q = (0, 1/3, 1/9)", "equivalent_wavevectors": 4, "frequency_cm-1": 63, "speed_km_per_s": 5.0, "lifetime_ps": 15, "percent_of_heat": 2.8}, {"branch": 1, "at": "q = (1/5, 1/3, 1/9)", "equivalent_wavevectors": 8, "frequency_cm-1": 40, "speed_km_per_s": 2.7, "lifetime_ps": 29, "percent_of_heat": 2.7}, {"branch": 2, "at": "q = (1/5, 1/3, 1/9)", "equivalent_wavevectors": 8, "frequency_cm-1": 42, "speed_km_per_s": 2.8, "lifetime_ps": 28, "percent_of_heat": 2.7}], "heat_capacity_weighted_anharmonic_linewidth_percent_of_frequency": 1.8, "cubic_forces_at_classical_thermal_displacements_percent_of_harmonic": 18, "four_phonon_percent_of_heat_carrying_phonons_scattering": 4, "tunnelling_percent_of_conductivity": 6}, "structure": {"cell": {"a": 9.028, "b": 11.371, "c": 5.489}, "sites": [["Eu", "4a", 0, 0.1053, 0], ["Eu", "8b", 0.1928, 0.3939, 0.0399], ["Ga", "4a", 0, 0.308, 0.5778], ["O", "4a", 0, 0.2859, 0.247], ["O", "4a", 0, 0.4581, 0.7134], ["O", "8b", 0.1542, 0.237, 0.7517], ["O", "8b", 0.1597, 0.0156, 0.2725]], "relaxed_in": "r²SCAN", "starting_structure": "a measured one from the Crystallography Open Database"}, "ground_state": {"method": "r²SCAN", "program": "dft", "energy_above_hull_meV_per_atom": 0, "magnetic_order": "ferromagnetic"}, "notes_on_the_results": {"notes": ["The conductivity would be 5% higher without four-phonon scattering, and unchanged in the relaxation-time approximation.", "Our own correction for the longest sound waves, which phono3py's mesh samples poorly, gives 17% of the conductivity.", "The grains' walls are taken to scatter every phonon. The conductivity in grains includes 0.32 W/(m K) of tunnelling, which was calculated again with the walls' scattering added to the modes' widths. The values by axis within one grain include tunnelling.", "Tunnelling isn't calculated again for the mean values without four-phonon scattering and with one isotope of each element, but is held at 0.31 W/(m K).", "By the fitted force constants, the lowest optical mode at Γ is 71 cm⁻¹, with 82% of its kinetic energy on Eu (63% on Eu2 and 19% on Eu1) and 12% on Ga; and the lowest mode of the waves that double the cell, at the zone-boundary point q = (1, 0, 0) ≡ (0, 1, 0), is 58 cm⁻¹, with 81% of its kinetic energy on Eu (78% on Eu2) and 11% on Ga. A mode can be low because its atoms are heavy, so these shares needn't show which atom is held most loosely.", "A separate calculation of its harmonic spectrum, by frozen waves, found no imaginary mode at its own wavevectors.", "The remaining notes are on the crystal's structure and ground state.", "Its Eu has a moment of about 6 μB, which marks it as trivalent, or nearly so. The real trivalent ion has no moment in its ground state, since its orbital moment, which is left out here, cancels its spin. r²SCAN also puts its one empty majority-spin 4f level at or just above the Fermi level, which closes any real gap or makes it far too narrow."]}, "run_times": {"this_property": ["Drawing of randomly displaced supercells: 3 s on 4 vCPUs (AMD EPYC).", "r²SCAN single point, 74 runs (spin-polarised): from 29 s (60 atoms, 18 k-points) to 8.7 min (100 atoms, 36 k-points) on 16 vCPUs, summing to 3.6 h.", "PBEsol+U single point, 4 runs (20 atoms, spin-polarised): from 15 s (24 k-points, light settings) to 27 s (48 k-points) on 4 vCPUs (AMD EPYC), summing to 85 s.", "PBEsol+U single point (20 atoms, 175 k-points, spin-polarised): 34 s on 16 vCPUs (AMD EPYC).", "PBEsol+U search for the lowest filling of the orbitals, 2 runs (20 atoms, 8 k-points, spin-polarised, light settings): 22 s to 1.8 min each on 4 vCPUs (AMD EPYC).", "PBEsol+U relaxation (20 atoms, 48 k-points, spin-polarised, 6 steps): 30 s on 16 vCPUs (AMD EPYC).", "PBEsol+U single point with band energies, 2 runs (20 atoms, 175 k-points, spin-polarised): 31 s (bands at 27 k-points) and 47 s (bands at 58 k-points) on 16 vCPUs (AMD EPYC).", "PBEsol+U DFPT permittivity and Born charges with their ground state (20 atoms, 54 k-points, 96-point k-mesh for the field's response in a reduced basis, spin-polarised): 8.8 min on 16 vCPUs (Intel Xeon).", "phono3py and FourPhonon, phonon Boltzmann transport with three-phonon scattering and randomly sampled four-phonon processes, after a fit of force constants to given forces (20 atoms, 270 three-phonon q-points): 5.6 min on 16 vCPUs (AMD EPYC).", "Together these used 62 vCPU-hours."]}}